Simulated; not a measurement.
{"formula": "KTaO3", "space_group": "Pm-3m", "property": "the electronic and static permittivities, Born charges and optical vibrations at Γ", "method": {"name": "the dielectric response, starting from the crystal as relaxed in HSEsol", "program": "our DFT code", "run_in": "HSEsol", "as_run": ["Our DFT code calculated the response to a field and the vibrations at Γ by perturbation theory in HSEsol, for the relaxed crystal."], "by_quantity": ["birefringence: HSEsol, of the electrons alone, at long wavelengths; in size", "refractive index: HSEsol, of the electrons alone, at long wavelengths"], "in_general": "Perturbation theory gives the electronic permittivity and, except in most magnets, the Born charges. Where it can't take the ground state's functional, another stands in. Harmonic vibrations give the ions' part. Against measurements, r²SCAN's electronic permittivity was typically 5% off (HSE06's 2%), at worst 31% high or 66% low, and the top frequency 3%. Across 120 crystals, r²SCAN's static permittivity was typically 4% off below 20, and 21% above. Our DFT code gives the electrons' response and force constants. A repeat uses VASP. Our own scripts take slopes where runs give only forces or Berry phases, impose symmetry and sum rules, find the modes, and apply Gonze and Lee's formulas."}, "notes": ["Our DFT code calculated the response to a field and the vibrations at Γ by perturbation theory in HSEsol, for the relaxed crystal."], "caution": "Some of these results are doubtful; see the notes after them.", "values": {"electronic_permittivity": 4.56, "static_permittivity": null, "refractive_index": 2.136, "birefringence": 0, "lowest_optical_vibration_at_Γ_in_cm⁻¹": 55, "highest_vibration_at_Γ_without_the_longitudinal_shift_in_cm⁻¹": 546, "highest_vibration_at_Γ_with_the_longitudinal_shift_in_cm⁻¹": 827}, "structure": {"cell": {"a": 3.961}, "sites": [["K", "1a", 0, 0, 0], ["Ta", "1b", 0.5, 0.5, 0.5], ["O", "3c", 0, 0.5, 0.5]], "relaxed_in": "HSEsol", "starting_structure": "a measured one from the Crystallography Open Database"}, "notes_on_the_results": {"notes": ["Electronic permittivity ε∞, with the ions held: 4.56. Well below the gap and above the vibrations, the mean gives a refractive index of 2.136.", "Born charges in e, as means over directions: K +1.15, Ta +8.39, O −3.18 (principal values −6.25, −1.65 and −1.65).", "The static permittivity is too unsure to count as a result. It rests on a polar vibration so soft, at 55 cm⁻¹, that a small error in the forces would change it by more than a fifth. As calculated, the static permittivity would be 544. The polar vibrations' mean frequency, weighted by what each adds and taken over inverse squares, is only roughly 56 cm⁻¹.", "Optical vibrations at Γ, without the longitudinal shift, in cm⁻¹: 55* (×3), 190* (×3), 269 (×3), 546* (×3). Those marked * are infrared-active. The lowest one's kinetic energy is 70% O and 27% Ta, and the highest one's 100% O. With the field that a long polar wave brings, the highest frequency in any direction is 827 cm⁻¹, and that vibration's kinetic energy is 92% O."], "on_the_method": {"caveats": ["The static permittivity is too unsure to count as a result. It rests on a polar vibration so soft, at 55 cm⁻¹, that a small error in the forces would change it by more than a fifth."]}}, "run_times": {"this_calculation": ["Our DFT code, HSEsol DFPT Γ-point phonons with their ground state (5 atoms, 128 k-points): 45 s on 16 vCPUs (AMD EPYC).", "Our DFT code, HSEsol single point (5 atoms, 54 k-points): 10 s on 16 vCPUs (Intel Xeon).", "Our DFT code, HSEsol DFPT permittivity and Born charges with their ground state (5 atoms, 54 k-points, 96-point k-mesh for the field's response in a reduced basis, 3×3×3 k-mesh for the exact exchange in that response): 2.2 min on 16 vCPUs (Intel Xeon).", "Together these used 50 vCPU-minutes."]}}